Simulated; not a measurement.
{"formula": "VFe2Pt6", "space_group": "Fmmm", "property": "electric field gradients and quadrupole couplings", "method": {"name": "r²SCAN", "program": "our DFT code", "known_error": "In our tests on 74 crystals, none a known magnet or with a U, 83 quadrupole couplings lay typically 10% from the measured ones, but small ones can be far off, and in four salts with nearly degenerate d orbitals Fe's Mössbauer splittings were mostly 1.6 to 3 times too large."}, "notes": ["The gradients are for atoms at rest. Vzz is the tensor's principal value of largest size. A coupling is the size of eQVzz/h, for the isotope's tabulated quadrupole moment Q (Stone, IAEA, INDC(NDS)-0833, 2021). A site's number counts its element's sites in the structure's order. The gradients are calculated with harder PAW data than usual, which can change the gradients at elements other than Pt by about a tenth.", "Spin–orbit coupling is left out, which can move the gradients at and beside Pt. In our tests it moved some heavy elements' by next to nothing, and Bi's in Bi₂Se₃ by over half.", "The gradients are those of the magnetic state, whose order, uneven filling of the orbitals or slight distortion can give a site a gradient or an asymmetry that the structure's symmetry forbids. Where it makes a site's atoms differ, the largest is given. An NQR line leaves out the hyperfine field of that order, which would split it.", "The remaining notes are on the crystal's structure and ground state.", "r²SCAN can give a metal moments that are too large, or that the real one lacks, and can choose the wrong order."], "caution": "Some of these results are doubtful; see the notes after them.", "structure": {"cell": {"a": 3.88, "b": 11.49, "c": 11.658}, "sites": [["V", "4a", 0, 0, 0], ["Fe", "8i", 0, 0, 0.3355], ["Pt", "8h", 0, 0.3431, 0], ["Pt", "16m", 0, 0.1566, 0.1667]], "relaxed_in": "r²SCAN", "starting_structure": "a guess, made by putting other elements into another crystal's structure, and relaxing or resizing it with learned potentials"}, "values": {"sites": {"V": {"Vzz_1e21_V_per_m2": -1.58, "asymmetry": 0.07, "isotope": "51V", "quadrupole_coupling_size_MHz": 1.99, "highest_NQR_line_MHz": 0.426}, "Fe": {"Vzz_1e21_V_per_m2": 0.71, "asymmetry": 0.4}}}, "ground_state": {"method": "r²SCAN", "program": "our DFT code", "energy_above_hull_meV_per_atom": 0, "magnetic_order": "ferrimagnetic"}, "notes_on_the_results": {"notes": ["By Löwdin's projections, Pt1's d orbitals hold 9.00 electrons, and dxy + dx²−y² − (dxz + dyz)/2 − dz² is −0.03, with z along the axis of Vzz; Pt2's d orbitals hold 9.01 electrons, and dxy + dx²−y² − (dxz + dyz)/2 − dz² is −0.02, with z along the axis of Vzz. These counts move charge from anions to cations, so they compare only between sites with like neighbours, and to about 0.03 electron. A positive imbalance makes Vzz more positive, but uneven p orbitals, which aren't counted, often outweigh it.", "The gradient at Pt1 and Pt2 is what is left of large parts that cancel. In our repeats of gradients over 0.3 × 10²¹ V/m² that passed our other checks, our DFT code's and VASP's sizes differed by over a quarter at 3 of 36 sites of Pd and 12 of 55 of Pt.", "At V and Fe, a coarser mesh of k-points may change the gradient by up to a quarter, or by 0.04 × 10²¹ V/m² where it is small."]}, "run_times": {"this_property": ["Our DFT code, r²SCAN single point with electric field gradients, 2 runs (9 atoms, spin-polarised, 800 eV cutoff): 1.8 min (1,536 k-points) and 3.3 min (3,000 k-points) on 16 vCPUs (AMD EPYC).", "Our DFT code, r²SCAN single point (9 atoms, 648 k-points, spin-polarised): 47 s on 16 vCPUs (AMD EPYC).", "Together these used 95 vCPU-minutes."]}}